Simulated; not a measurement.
{"property": "core-level binding energies and their shifts (XPS)", "surface": "bare monoclinic HfO₂(-111)", "species": "What this step leaves on the surface.", "step": "Dissociative adsorption, on bare monoclinic HfO₂(-111): SiH₂(NEt₂)₂ dissociates at its bond to NEt₂", "equation": "SiH₂(NEt₂)₂ → SiH₂(NEt₂)* + NEt₂*", "notation": "A star marks what is bound to the surface. NEt₂ is diethylamido.", "molecules": ["SiH₂(NEt₂)₂, bis(diethylamino)silane (BDEAS)"], "structure_from": "r²SCAN+rVV10 in our DFT code relaxed it, after a search with a learned potential. In that functional the step's energy is -2.41 eV, where a negative one is downhill. That doesn't show that the step occurs, and the product may have lower forms.", "series": ["Core levels after a step on several surfaces: SiH₂(NEt₂)₂ dissociates at its bond to NEt₂, changing the surface", "Core levels after a step on bare monoclinic HfO₂(-111): SiH₂L₂ dissociates at its bond to L, changing the ligand L"], "slab": "The slab was cut from the bulk crystal, with 3 trilayers, of which the lowest is held. Its back is bare and relaxed. Here its cell has 72 O, 36 Hf, Si, 22 H, 8 C and 2 N in all, on 1.31 nm², which makes 0.76 of the added species per nm².", "definition": "A binding energy is the energy that takes one electron out of that atom's core shell, with the other electrons relaxed and the nuclei held, as in the main line of an X-ray photoelectron spectrum (XPS). It counts from the clean face's vacuum level, with the substrate's own lines held where they are on the clean face, as spectra are aligned in practice. A measured spectrum counts from the sample's Fermi level, and so lies several eV lower, so it's the distances between the lines here, the substrate's included, that compare with one. A shift is this line less the other, so that a positive one is a higher binding energy. Its initial-state part is the change in the depth of the shell's Kohn–Sham level without a hole, and its final-state part is the rest, which is negative where the hole is better screened. Satellites, multiplets and vibrations are left out.", "method": "Plane-wave PAW DFT in VASP 6.6.1, in r²SCAN, HSE06 and PBEsol, all on that one structure, with a cutoff of 450 eV, real-space projectors, Gaussian smearing of 0.05 eV, the Γ point, and the Coulomb kernel cut off across the vacuum. The PAW files are O, Hf_sv_GW, Si_GW, H, C and N_GW. Each energy is the difference of two self-consistent total energies, with and without the hole (ΔSCF). The hole is spherical and has no spin, and the rest of the core is frozen. The runs have no spin. The electron leaves the slab. Our own classical correction turns the thin slab, with a hole in every cell, into a thick solid with one hole. It treats the hole as a charge in a layered dielectric (after Komsa and Pasquarello, Phys. Rev. Lett. 110, 095505, 2013), whose permittivity is the slab's own answer to a field in r²SCAN. With a hole the bands' fillings are held, with few or no empty bands, so VASP's warnings of too few bands and of their order are expected. The energy is minimised until a step gains under 3 meV, or for at most 16 steps (twice, if those still gain over 30), in PBEsol from the ground state's orbitals, and then in each other functional from the last one's. That aims at the state which grows out of the ground state, though where the hole pulls an empty level down, electrons can drift into it. Charges are Bader's, from critic2, and count the hole's own. They're only a rough guide to a shift, since a hole makes its atom's basin swell, and the border between two atoms of one element moves easily. So a species' gain of Bader electrons overstates what the hole draws from the slab, most of all where its atom is bonded to the surface. A bond here is a distance within about 0.4 Å of the sum of two covalent radii. For H that is 0.3 Å, so a line's fragment may be named without an H that bridges to the surface.", "scale": "The calculation gives only differences, so each functional is made to match one measured line of each element, which no shift depends on: Si 2p3/2 at 107.1 eV in SiH4 gas (our estimate from the 107.3 eV that Ozaki et al., 2016 give for Si 2p, which we take for the doublet's centre); N 1s at 405.52 eV in NH3 gas (as given by Jana and Herbert, 2023); C 1s at 290.84 eV in CH4 gas (as given by Wang and Chong, 2025); Hf 4f7/2 at 14.2 eV from the Fermi level in hafnium (as given by the X-Ray Data Booklet), with HSE06 made to match r²SCAN on HfCl4 gas instead; O 1s at 539.9 eV in H2O gas (as given by Ozaki et al., 2016). ", "known_errors": "Our lab check was on OH, water and small molecules on oxides, half of them on TiO₂. r²SCAN missed 14 measured shifts between two lines of one element in one sample by 0.30 eV on average, or 11% of their mean size (HSE06 by 0.31 eV and PBEsol by 0.29 eV), and by 1.1 at most, and had the right sign in 14 of the 14 of 0.2 eV or more. It missed 4 distances between lines of unlike elements by 0.34 eV on average, or 0.16% (HSE06 by 0.26 eV and PBEsol by 0.53 eV), and by 0.5 at most. That met our own marks. It had no case like this one, with such a species on this sort of substrate, so these values' errors may be larger. A transition metal's own line in a compound is less sure: r²SCAN missed 6 measured shifts of Ti, Cr, Fe and Co between gases by 0.45 eV on average, or 18% (HSE06 by 0.30 eV). The scale of Hf is set in a metallic crystal, and carries over to other materials less well. On such scales r²SCAN's binding energies of gases were off from measurements by -0.1 to +0.1 eV for Sn, -1.2 to -0.3 eV for Ti, -1.1 to -0.3 eV for Cr, +0.3 to +0.4 eV for Fe and +0.2 to +0.9 eV for Co (at most 0.3%), and no other element was tested. A distance between such a line and another element's has that error too, and shifts between like compounds should be surer. On the molecules by which we chose the PAW files, r²SCAN's shifts differed on average from those of all-electron PySCF, whose whole core relaxes, by 0.18 eV for Si (7%; 6 molecules; 0.11 eV in the final-state part alone), 0.04 eV for N (1%; 8 molecules; 0.02 eV in the final-state part alone), 0.05 eV for C (1%; 10 molecules; 0.03 eV in the final-state part alone), 0.04 eV for Hf (2%; 3 molecules; 0.25 eV in the final-state part alone) and 0.03 eV for O (2%; 8 molecules; 0.05 eV in the final-state part alone). In tests on a few insulators and semiconductors, a line moved by 0.03 eV on average and 0.16 at most with the holes twice as far apart, at the same coverage (21 holes, in PBEsol); by 0.03 eV on average and 0.10 at most with a thicker slab (9 holes, in PBEsol); by 0.01 eV on average and 0.08 at most with a finer k-mesh (15 holes, in PBEsol); by 0.03 eV on average and 0.13 at most with a cutoff of 600 eV and exact projectors (9 holes, in r²SCAN). Between our thin slabs of one compound, the distance of the substrate's own lines from each other varies by up to about 0.4 eV (0.7 in SrTiO₃). No shift of a surface species from a free molecule was checked against measurements, and such a one also has the error of the face's vacuum level. The lines are for this coverage, and include the field of the species in the other cells. In three PBEsol tests outside metals, a quarter of the coverage moved a line by 0.14 to 0.37 eV, or 14 to 27% of the species' change to the vacuum level. A line also depends on its structure: bonds 0.02 Å shorter moved one molecule's Hf 4f by 0.22 eV.", "substrate": {"about": "Its own lines are of a hole on one atom near the clean slab's middle, which is only 4 Å under its outermost atoms, moved by their initial-state shifts to the mean of that element's atoms there.", "binding_energy_eV": {"Hf 4f7/2": {"r²SCAN": 21.57, "HSE06": 21.54, "PBEsol": 21.24}, "O 1s": {"r²SCAN": 535.48, "HSE06": 535.48, "PBEsol": 535.65}}, "standard_deviation_of_those_atoms'_levels_in_r²SCAN_eV": {"Hf": 0.1, "O": 0.33}, "electronic_permittivity_in_the_slab's_middle_in_r²SCAN": 4.5, "change_of_the_vacuum_level_from_the_clean_face's_in_r²SCAN_eV": -0.76}, "lines": [{"line": "Si 2p3/2", "atom": "Si1", "which_is": "Si in C4H12NSi, bonded to 2 H and N, and to O of the surface", "atoms_like_it_with_itself": 1, "bond_lengths_ang": {"H": [1.48, 1.48], "N": [1.78], "surface O": [1.62]}, "height_over_the_clean_face's_outermost_heavy_atom_ang": 1.6, "binding_energy_eV": {"r²SCAN": 106.85, "HSE06": 106.91, "PBEsol": 106.76}, "shifts": [{"from": "free SiH2(NEt2)2's Si bonded to 2 H and 2 N", "eV": {"r²SCAN": 0.73, "HSE06": 0.75, "PBEsol": 0.69}, "initial-state_part_in_r²SCAN_eV": 1.68, "final-state_part_in_r²SCAN_eV": -0.95}], "in_r²SCAN": {"bader_charge_without_and_with_the_hole_e": [2.88, 2.45], "species'_gain_of_bader_electrons_with_the_hole": 0.29, "correction_for_the_hole's_images_already_included_eV": 2.64}}, {"line": "N 1s", "atom": "N2", "which_is": "N in C4H10N, bonded to 2 C, and to Hf of the surface", "atoms_like_it_with_itself": 1, "bond_lengths_ang": {"C": [1.46, 1.46], "surface Hf": [2.07]}, "height_over_the_clean_face's_outermost_heavy_atom_ang": 1.3, "binding_energy_eV": {"r²SCAN": 401.91, "HSE06": 401.94, "PBEsol": 402.13}, "shifts": [{"from": "free SiH2(NEt2)2's N bonded to 2 C and Si", "eV": {"r²SCAN": -1.63, "HSE06": -1.63, "PBEsol": -1.57}, "initial-state_part_in_r²SCAN_eV": -0.13, "final-state_part_in_r²SCAN_eV": -1.5}], "in_r²SCAN": {"bader_charge_without_and_with_the_hole_e": [-1.29, -1.19], "species'_gain_of_bader_electrons_with_the_hole": 0.3, "correction_for_the_hole's_images_already_included_eV": 2.6}}, {"line": "C 1s", "atom": "C3", "which_is": "C in C4H10N, bonded to 2 H, N and C", "atoms_like_it_with_itself": 2, "bond_lengths_ang": {"H": [1.09, 1.1], "N": [1.46], "C": [1.53]}, "height_over_the_clean_face's_outermost_heavy_atom_ang": 2.0, "binding_energy_eV": {"r²SCAN": 289.83, "HSE06": 289.84, "PBEsol": 289.89}, "shifts": [{"from": "free SiH2(NEt2)2's C bonded to 2 H, N and C", "eV": {"r²SCAN": -1.33, "HSE06": -1.35, "PBEsol": -1.29}, "initial-state_part_in_r²SCAN_eV": -0.1, "final-state_part_in_r²SCAN_eV": -1.23}], "in_r²SCAN": {"bader_charge_without_and_with_the_hole_e": [0.38, -0.74], "species'_gain_of_bader_electrons_with_the_hole": 0.19, "range_of_the_like_atoms'_initial-state_shifts_from_this_one_eV": [0.0, 0.19], "correction_for_the_hole's_images_already_included_eV": 2.69}}, {"line": "N 1s", "atom": "N4", "which_is": "N in C4H12NSi, bonded to 2 C and Si, and to Hf of the surface", "atoms_like_it_with_itself": 1, "bond_lengths_ang": {"C": [1.49, 1.49], "Si": [1.78], "surface Hf": [2.52]}, "height_over_the_clean_face's_outermost_heavy_atom_ang": 1.6, "binding_energy_eV": {"r²SCAN": 404.34, "HSE06": 404.43, "PBEsol": 404.48}, "shifts": [{"from": "free SiH2(NEt2)2's N bonded to 2 C and Si", "eV": {"r²SCAN": 0.8, "HSE06": 0.86, "PBEsol": 0.77}, "initial-state_part_in_r²SCAN_eV": 1.99, "final-state_part_in_r²SCAN_eV": -1.19}], "in_r²SCAN": {"bader_charge_without_and_with_the_hole_e": [-1.51, -1.32], "species'_gain_of_bader_electrons_with_the_hole": 0.18, "correction_for_the_hole's_images_already_included_eV": 2.67}}, {"line": "C 1s", "atom": "C5", "which_is": "C in C4H12NSi, bonded to 3 H and C", "atoms_like_it_with_itself": 2, "bond_lengths_ang": {"H": [1.09, 1.09, 1.09], "C": [1.51]}, "height_over_the_clean_face's_outermost_heavy_atom_ang": 2.1, "binding_energy_eV": {"r²SCAN": 290.23, "HSE06": 290.24, "PBEsol": 290.19}, "shifts": [{"from": "free SiH2(NEt2)2's C bonded to 3 H and C", "eV": {"r²SCAN": 0.03, "HSE06": 0.03, "PBEsol": -0.04}, "initial-state_part_in_r²SCAN_eV": 1.15, "final-state_part_in_r²SCAN_eV": -1.12}], "in_r²SCAN": {"bader_charge_without_and_with_the_hole_e": [0.01, -1.11], "species'_gain_of_bader_electrons_with_the_hole": 0.13, "range_of_the_like_atoms'_initial-state_shifts_from_this_one_eV": [0.0, 0.07], "correction_for_the_hole's_images_already_included_eV": 2.7}}, {"line": "C 1s", "atom": "C6", "which_is": "C in C4H12NSi, bonded to 2 H, N and C", "atoms_like_it_with_itself": 2, "bond_lengths_ang": {"H": [1.09, 1.09], "N": [1.49], "C": [1.52]}, "height_over_the_clean_face's_outermost_heavy_atom_ang": 2.2, "binding_energy_eV": {"r²SCAN": 291.22, "HSE06": 291.28, "PBEsol": 291.21}, "shifts": [{"from": "free SiH2(NEt2)2's C bonded to 2 H, N and C", "eV": {"r²SCAN": 0.06, "HSE06": 0.08, "PBEsol": 0.03}, "initial-state_part_in_r²SCAN_eV": 1.16, "final-state_part_in_r²SCAN_eV": -1.1}], "in_r²SCAN": {"bader_charge_without_and_with_the_hole_e": [0.38, -0.76], "species'_gain_of_bader_electrons_with_the_hole": 0.14, "correction_for_the_hole's_images_already_included_eV": 2.74}}, {"line": "C 1s", "atom": "C7", "which_is": "C in C4H10N, bonded to 3 H and C", "atoms_like_it_with_itself": 2, "bond_lengths_ang": {"H": [1.09, 1.09, 1.09], "C": [1.53]}, "height_over_the_clean_face's_outermost_heavy_atom_ang": 2.7, "binding_energy_eV": {"r²SCAN": 289.45, "HSE06": 289.46, "PBEsol": 289.48}, "shifts": [{"from": "free SiH2(NEt2)2's C bonded to 3 H and C", "eV": {"r²SCAN": -0.75, "HSE06": -0.75, "PBEsol": -0.74}, "initial-state_part_in_r²SCAN_eV": 0.31, "final-state_part_in_r²SCAN_eV": -1.06}], "in_r²SCAN": {"bader_charge_without_and_with_the_hole_e": [0.03, -1.08], "species'_gain_of_bader_electrons_with_the_hole": 0.17, "range_of_the_like_atoms'_initial-state_shifts_from_this_one_eV": [0.0, 0.07], "correction_for_the_hole's_images_already_included_eV": 2.77}}, {"line": "Hf 4f7/2", "atom": "Hf8", "which_is": "surface Hf bonded to 6 O, and to N of the species", "atoms_like_it_with_itself": 1, "bond_lengths_ang": {"O": [2.11, 2.14, 2.2, 2.29, 2.32, 2.38], "species N": [2.07]}, "height_over_the_clean_face's_outermost_heavy_atom_ang": -0.8, "binding_energy_eV": {"r²SCAN": 21.21, "HSE06": 21.2, "PBEsol": 20.9}, "shifts": [{"from": "the substrate's own line", "eV": {"r²SCAN": -0.35, "HSE06": -0.34, "PBEsol": -0.34}, "initial-state_part_in_r²SCAN_eV": -0.29, "final-state_part_in_r²SCAN_eV": -0.06}], "in_r²SCAN": {"bader_charge_without_and_with_the_hole_e": [2.61, 2.69], "correction_for_the_hole's_images_already_included_eV": 2.45}}, {"line": "Hf 4f7/2", "atom": "Hf9", "which_is": "surface Hf bonded to 6 O, and to N of the species", "atoms_like_it_with_itself": 1, "bond_lengths_ang": {"O": [2.04, 2.11, 2.13, 2.17, 2.22, 2.26], "species N": [2.52]}, "height_over_the_clean_face's_outermost_heavy_atom_ang": -0.9, "binding_energy_eV": {"r²SCAN": 21.88, "HSE06": 21.89, "PBEsol": 21.53}, "shifts": [{"from": "the substrate's own line", "eV": {"r²SCAN": 0.31, "HSE06": 0.35, "PBEsol": 0.29}, "initial-state_part_in_r²SCAN_eV": 0.32, "final-state_part_in_r²SCAN_eV": -0.01}], "in_r²SCAN": {"bader_charge_without_and_with_the_hole_e": [2.64, 2.75], "correction_for_the_hole's_images_already_included_eV": 2.4}}, {"line": "O 1s", "atom": "O10", "which_is": "surface O bonded to 2 Hf, and to Si of the species", "atoms_like_it_with_itself": 1, "bond_lengths_ang": {"Hf": [2.12, 2.26], "species Si": [1.62]}, "height_over_the_clean_face's_outermost_heavy_atom_ang": 0.1, "binding_energy_eV": {"r²SCAN": 536.46, "HSE06": 536.44, "PBEsol": 536.54}, "shifts": [{"from": "the substrate's own line", "eV": {"r²SCAN": 0.98, "HSE06": 0.95, "PBEsol": 0.89}, "initial-state_part_in_r²SCAN_eV": 0.26, "final-state_part_in_r²SCAN_eV": 0.72}], "in_r²SCAN": {"bader_charge_without_and_with_the_hole_e": [-1.51, -0.88], "correction_for_the_hole's_images_already_included_eV": 2.5}}], "agreement_of_the_functionals": {"shifts_whose_sign_they_agree_on": 8, "shifts_whose_sign_they_disagree_on": 0, "other_shifts_within_0.1_eV_of_zero_in_one_or_more": 2, "their_mean_span": "0.06 eV, or 8% of the shifts' mean size"}, "clean_face's_top_atoms'_binding_energies_in_r²SCAN_eV": ["O bonded to 2 Hf, 0.0 Å deep: 534.35", "Hf bonded to 6 O, 1.4 Å deep: 21.67", "O bonded to 3 Hf, 0.5 Å deep: 535.17", "Hf bonded to 7 O, 1.4 Å deep: 21.33", "O bonded to 4 Hf, 2.2 Å deep: 535.37", "O bonded to 3 Hf, 1.0 Å deep: 535.04", "O bonded to 3 Hf, 2.5 Å deep: 535.28"], "structure": {"about": "In Å, with z along the outward normal. The atoms with lines are numbered, and the rest of the species and the slab's nearest atoms follow.", "cell_ang": [[11.87, 0.0, 0.0], [-4.945, 11.033, 0.0], [0.0, 0.0, 24.0]], "atoms": ["Si1 0.00 0.00 0.00", "N2 3.91 0.18 -0.29", "C3 4.55 1.28 0.44", "N4 -1.66 0.64 0.04", "C5 -4.06 0.10 0.52", "C6 -1.78 2.01 0.60", "C7 3.57 2.28 1.07", "Hf8 4.00 0.14 -2.35", "Hf9 -1.76 0.44 -2.47", "O10 0.02 -0.56 -1.51", "H 0.94 1.12 0.23", "H 0.16 -1.07 1.01", "C 3.40 -0.82 0.63", "C 4.44 -1.82 1.13", "H 2.95 2.74 0.29", "H 2.90 1.81 1.79", "H 4.12 3.07 1.59", "H 5.22 1.83 -0.22", "H 5.18 0.87 1.25", "H 2.94 -0.34 1.50", "H 2.60 -1.38 0.13", "H 5.21 -1.33 1.72", "H 4.94 -2.33 0.29", "H 3.98 -2.58 1.76", "C -1.52 2.11 2.09", "C -2.61 -0.32 0.67", "H -0.54 1.70 2.36", "H -2.28 1.58 2.67", "H -1.53 3.15 2.40", "H -2.76 2.40 0.34", "H -1.04 2.62 0.06", "H -2.46 -1.29 0.19", "H -2.38 -0.44 1.74", "H -4.32 0.95 1.14", "H -4.29 0.40 -0.51", "H -4.72 -0.73 0.78", "O -0.71 -0.39 -4.00", "O -0.37 2.03 -2.44", "O 2.79 -1.56 -2.08", "Hf 1.07 -1.39 -3.16", "O -3.48 0.48 -3.72", "O 6.04 0.71 -2.70", "O -2.82 2.30 -2.11", "O -5.72 3.25 -1.61", "O 5.26 -1.65 -2.49", "O -2.83 -1.48 -2.14", "O 3.41 2.35 -2.15", "O 1.99 0.58 -3.42", "O 4.05 -0.24 -4.70", "O -0.21 -2.95 -2.73", "O 5.50 -4.20 -1.59", "Hf -4.75 -1.09 -3.03", "Hf 3.99 -3.32 -2.49", "Hf -1.59 3.83 -2.77", "Hf -4.69 2.39 -3.05", "Hf -7.27 4.10 -2.51", "Hf 1.55 2.60 -3.02"]}, "run_times": ["the ground state of a slab in VASP, in PBEsol and then r²SCAN and then HSE06, with its answer to a field (141 atoms): 3,907 s on 16 vCPUs (AMD EPYC).", "a core hole of a slab in VASP, in PBEsol and then r²SCAN and then HSE06, 10 runs (141 atoms): 1,939 to 2,863 s each on 16 vCPUs (AMD EPYC, Intel Xeon)."]}